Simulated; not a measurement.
{"formula": "LaNi2Sn2", "space_group": "I4/mmm", "property": "surface energy and work function", "of": {"face": "(0 0 1)", "termination": "half a plane of La, with Sn at 1.46 Å beneath it as cut"}, "method": {"name": "r²SCAN on a slab", "program": "dft", "known_error": "In our r²SCAN tests, work functions were 0.2 eV too low on average and up to 0.7 (37 faces of 16 crystals), and five elements' mean surface energies within 21% of measurement; compounds' are untested."}, "notes": ["The slab has no spin, so any moment that Ni would take up at the face is left out.", "The surface stress is rough: in our test on one face of a metal, it went from 0.8 to 1.9 N/m with the mesh and the thickness.", "The cut leaves half of one plane on each side, and a face that ends in a whole plane can have very different values.", "The cut breaks 25.1 La–Sn (3.48 to 3.76 Å), 20.0 La–Ni (3.43 Å) and 5.0 Sn–Sn (2.92 Å) bonds per nm², for the two new faces together.", "The slab is bare and stoichiometric. A learned potential (PET-OMat) chose its cut and starting positions, from which r²SCAN relaxed it, with its middle held. A reconstruction may have been missed, and no other thickness was tried.", "The values leave out spin–orbit coupling.", "The remaining notes are on the crystal's structure and ground state.", "A real form can lie above another if it is made at high pressure or temperature. DFT can also misrank two forms, as r²SCAN puts rutile above anatase, and hcp Co above bcc."], "caution": "Some of these results are doubtful; see the notes after them.", "structure": {"cell": {"a": 4.467, "c": 10.431}, "sites": [["La", "2a", 0, 0, 0], ["Ni", "4d", 0, 0.5, 0.25], ["Sn", "4e", 0, 0, 0.3603]], "relaxed_in": "r²SCAN", "starting_structure": "a calculated one from the Materials Project", "slab": {"atoms": 30, "thickness_A": 15.6, "surface_cell": {"a": 4.47, "b": 8.93, "gamma": 90.0}}}, "values": {"surface_energy_J_per_m2": 0.99, "work_function_eV": 2.7, "tensile_surface_stress_averaged_over_directions_N_per_m": 0.1, "outer_atoms_move_out_from_slab_middle_A": {"La": -0.56}}, "ground_state": {"method": "r²SCAN", "program": "dft", "energy_above_hull_meV_per_atom": 49, "magnetic_order": "none"}, "notes_on_the_results": {"notes": ["Relaxing forms new La–Ni bonds of 2.61 Å in place of severed ones.", "Relaxed in a learned potential, the crystal itself gains a little by distorting, which may have lowered this surface energy by up to 0.07 J/m².", "Another cut of this face gives 1.05 J/m², as the mean of its two sides.", "The remaining notes are on the crystal's structure and ground state.", "The crystal lies 49 meV per atom above another structure of this formula, one from OQMD in space group P2_1/m."]}, "run_times": {"this_property": ["The learned potential PET-OMat, first guess at the structure, which DFT may not use (5 atoms): 9 s on 4 vCPUs (AMD EPYC).", "The learned potential PET-OMat, screening and relaxations of candidate slabs, 3 runs (at most 112 atoms): from 45 s (1 face) to 4.0 min (12 faces) on 16 vCPUs (AMD EPYC), summing to 5.9 min.", "r²SCAN relaxation in a fixed cell, 5 runs (cell with vacuum): from 17 s (15 atoms, 81 k-points, 4 steps) to 1.7 min (30 atoms, 45 k-points, 9 steps) on 16 vCPUs (AMD EPYC), summing to 5.5 min.", "r²SCAN single point, 6 runs: from 23 s (10 atoms, 1,183 k-points) to 80 s (30 atoms, 91 k-points, cell with vacuum) on 16 vCPUs (AMD EPYC), summing to 5.2 min.", "r²SCAN single point, 4 runs: from 23 s (5 atoms, 13×13×13 k-mesh) to 93 s (5 atoms, 2,184 k-points) on 4 vCPUs (AMD EPYC), summing to 4.2 min.", "Together these used 4.7 vCPU-hours.", "These runs were for 5 cuts of its faces together."]}}